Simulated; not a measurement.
{"material": "amorphous Si₀.₇Zn₀.₃O₁.₇ on 3C-SiC", "family": "amorphous insulators on silicon, germanium and other cubic channels", "design": {"channel": "3C-SiC", "host": "Si", "guest": "Zn", "share": 0.3, "nitrogen": 0}, "what": "one periodic stack of amorphous Si₀.₇Zn₀.₃O₁.₇ and 3C-SiC(001), with two interfaces", "formula": "Zn11C60O81Si95", "method": "A stack is periodic, with two abrupt interfaces on 3C-SiC(001), and has no native oxide, interlayer, hydrogen or fixed charge. Both of the channel's faces end in Si. The insulator has just enough extra anions to take the electrons of the faces' cut bonds. The insulator was melted and quenched between the faces by the learned potential PET-MAD, with every mass set to 25 u, under restraints that keep the channel whole, its back bonds free of anions, the anions apart and the film unpolarised. Then r²SCAN relaxed it for up to about eight steps at one k-point, with the channel's inner planes held, and lined up the two sides by the potentials at their atoms. The insulator's edges are medians over 6 cells of the glass alone, which PET-MAD quenched and r²SCAN relaxed. They are from PBE0 with 1/ε∞ of exact exchange, in one snapshot of PET-MAD's zero-point and 300 K vibrations. The channel's edges are HSE06's at r²SCAN's lattice, with the valence edge raised as spin–orbit coupling raises r²SCAN's. The code is our DFT code, but for the channel's lattice and spin–orbit shift and the glass's ε∞, which are VASP's.", "check_against_measurements": {"summary": "This method failed its check, against internal photoemission from one group on 12 channels and photoemission from seven groups on silicon. Between channels, a change in the insulator's conduction edge over the channel's valence edge was 0.68 eV off (root mean square), where 0.5 was allowed and predicting no change gives 0.70. A change of insulator was 0.69 eV off for electrons, against 0.64, and 0.87 for holes, against 0.92. Without silica, both were about twice as far off as predicting no change. Against internal photoemission, the conduction edges of insulators other than silica lay 0.5 eV too low on silicon, on average, and 0.5 eV too high on germanium. Barriers for holes were 0.7 eV too high on average, and Al₂O₃'s and HfO₂'s on silicon 0.9 to 2.3 eV too high. Nine of the alloy channels weren't compared, SiGe among them. The channel's gap, which the barrier for electrons subtracts, is unchecked, as are the density, the permittivity and the bonds.", "properties": {}}, "caveats": ["The potential feels no long-range field, and it sets where the ions near the interface end up, and so the interface's dipole. Melting eight pairs again in r²SCAN moved their mean barriers by up to 0.7 eV, and the standard errors leave that out.", "A stack has a gap if r²SCAN gives it over 0.3 eV at its one k-point. The others are averaged in, and the mean is unsound if they are the majority.", "By our own rule, a cell is partly crystallised if its cations' strongest Bragg peak is over half a perfect crystal's. Glassy ones have 0.15 to 0.4 of it, and some lie between.", "The hybrid's gaps of these glasses can miss those of real films by about 2 eV either way. Silica's is 9.9 eV against a measured 8.9 (Afanas'ev and Stesmans, 2000)."], "against_photoemission": "This very pair wasn't compared. In the check's SiO₂ on 3C-SiC, the insulator's conduction edge over the channel's valence edge is within 0.1 eV of one group's measured value, and the barrier for holes is 1.09 eV above what follows from that group's gap of the insulator. This design may miss by another amount.", "this_stack": {"electron_barrier_ev": 3.428, "hole_barrier_ev": 1.952, "r2scan_gap_at_one_k_point_ev": 2.195}, "mean_of_all_stacks": {"electron_barrier_ev": 2.589, "hole_barrier_ev": 2.79, "percent_with_a_gap": 100.0}, "partly_crystallised": false, "strongest_bragg_peak_of_the_cations": 0.253, "mean_atom_of_the_channel_faces": {"bonds_to_insulator_anions": 2.0, "bonds_to_insulator_cations": 0.0, "bonds_along_the_face": 0.0, "share_with_under_four_bonds": 0.0}, "largest_force_left_ev_angstrom": 0.133, "quench_ps": 14.1, "structure_from_learned_potential": {"lattice_angstrom": [[8.708, 4.354, 0.0], [-4.354, 8.708, 0.0], [0.0, 0.0, 32.406]], "sites_fractional": [["Si", 0.9888, 0.999, 0.3986], ["Si", 0.267, 0.1055, 0.4063], ["Si", 0.173, 0.4116, 0.4058], ["Si", 0.5298, 0.4971, 0.4104], ["Si", 0.432, 0.7945, 0.411], ["Si", 0.7121, 0.9012, 0.3989], ["Si", 0.631, 0.1947, 0.4031], ["Si", 0.9014, 0.3017, 0.3979], ["Si", 0.8027, 0.6011, 0.3966], ["Si", 0.0702, 0.7021, 0.3992], ["C", 0.2437, 0.2592, 0.3718], ["C", 0.3509, 0.9501, 0.3768], ["C", 0.4528, 0.6429, 0.3744], ["C", 0.5521, 0.3449, 0.3738], ["C", 0.6574, 0.05, 0.3671], ["C", 0.7522, 0.7513, 0.3658], ["C", 0.8504, 0.4497, 0.3658], ["C", 0.948, 0.1506, 0.3664], ["C", 0.0431, 0.8518, 0.3664], ["C", 0.1427, 0.5549, 0.3689], ["Si", 0.1004, 0.2023, 0.3352], ["Si", 0.2024, 0.899, 0.3373], ["Si", 0.3011, 0.5998, 0.3379], ["Si", 0.399, 0.3008, 0.3383], ["Si", 0.499, 0.0011, 0.3376], ["Si", 0.5977, 0.6984, 0.3359], ["Si", 0.6975, 0.3984, 0.3353], ["Si", 0.8011, 0.1003, 0.3335], ["Si", 0.8985, 0.8004, 0.333], ["Si", 0.9998, 0.5002, 0.3338], ["C", 0.15, 0.05, 0.3023], ["C", 0.45, 0.15, 0.3023], ["C", 0.35, 0.45, 0.3023], ["C", 0.65, 0.55, 0.3023], ["C", 0.55, 0.85, 0.3023], ["C", 0.85, 0.95, 0.3023], ["C", 0.75, 0.25, 0.3023], ["C", 0.05, 0.35, 0.3023], ["C", 0.95, 0.65, 0.3023], ["C", 0.25, 0.75, 0.3023], ["Si", 0.0, 0.0, 0.2687], ["Si", 0.3, 0.1, 0.2687], ["Si", 0.2, 0.4, 0.2687], ["Si", 0.5, 0.5, 0.2687], ["Si", 0.4, 0.8, 0.2687], ["Si", 0.7, 0.9, 0.2687], ["Si", 0.6, 0.2, 0.2687], ["Si", 0.9, 0.3, 0.2687], ["Si", 0.8, 0.6, 0.2687], ["Si", 0.1, 0.7, 0.2687], ["C", 0.25, 0.25, 0.2351], ["C", 0.35, 0.95, 0.2351], ["C", 0.45, 0.65, 0.2351], ["C", 0.55, 0.35, 0.2351], ["C", 0.65, 0.05, 0.2351], ["C", 0.75, 0.75, 0.2351], ["C", 0.85, 0.45, 0.2351], ["C", 0.95, 0.15, 0.2351], ["C", 0.05, 0.85, 0.2351], ["C", 0.15, 0.55, 0.2351], ["Si", 0.1, 0.2, 0.2015], ["Si", 0.2, 0.9, 0.2015], ["Si", 0.3, 0.6, 0.2015], ["Si", 0.4, 0.3, 0.2015], ["Si", 0.5, 1.0, 0.2015], ["Si", 0.6, 0.7, 0.2015], ["Si", 0.7, 0.4, 0.2015], ["Si", 0.8, 0.1, 0.2015], ["Si", 0.9, 0.8, 0.2015], ["Si", 1.0, 0.5, 0.2015], ["C", 0.15, 0.05, 0.168], ["C", 0.45, 0.15, 0.168], ["C", 0.35, 0.45, 0.168], ["C", 0.65, 0.55, 0.168], ["C", 0.55, 0.85, 0.168], ["C", 0.85, 0.95, 0.168], ["C", 0.75, 0.25, 0.168], ["C", 0.05, 0.35, 0.168], ["C", 0.95, 0.65, 0.168], ["C", 0.25, 0.75, 0.168], ["Si", 0.0, 0.0, 0.1344], ["Si", 0.3, 0.1, 0.1344], ["Si", 0.2, 0.4, 0.1344], ["Si", 0.5, 0.5, 0.1344], ["Si", 0.4, 0.8, 0.1344], ["Si", 0.7, 0.9, 0.1344], ["Si", 0.6, 0.2, 0.1344], ["Si", 0.9, 0.3, 0.1344], ["Si", 0.8, 0.6, 0.1344], ["Si", 0.1, 0.7, 0.1344], ["C", 0.25, 0.25, 0.1008], ["C", 0.35, 0.95, 0.1008], ["C", 0.45, 0.65, 0.1008], ["C", 0.55, 0.35, 0.1008], ["C", 0.65, 0.05, 0.1008], ["C", 0.75, 0.75, 0.1008], ["C", 0.85, 0.45, 0.1008], ["C", 0.95, 0.15, 0.1008], ["C", 0.05, 0.85, 0.1008], ["C", 0.15, 0.55, 0.1008], ["Si", 0.1042, 0.2001, 0.0663], ["Si", 0.1999, 0.8994, 0.0683], ["Si", 0.2991, 0.6012, 0.0683], ["Si", 0.3946, 0.3005, 0.0663], ["Si", 0.4969, 0.002, 0.0677], ["Si", 0.604, 0.7007, 0.0666], ["Si", 0.7012, 0.4025, 0.0672], ["Si", 0.798, 0.0994, 0.0673], ["Si", 0.894, 0.7991, 0.0659], ["Si", 0.9994, 0.5005, 0.0666], ["C", 0.1498, 0.0451, 0.0337], ["C", 0.441, 0.1503, 0.0314], ["C", 0.347, 0.4546, 0.0339], ["C", 0.6555, 0.5517, 0.0306], ["C", 0.5478, 0.852, 0.0355], ["C", 0.8408, 0.9485, 0.0311], ["C", 0.7495, 0.2513, 0.035], ["C", 0.0561, 0.3509, 0.0318], ["C", 0.9435, 0.6498, 0.0316], ["C", 0.2485, 0.7502, 0.0353], ["Si", 0.9971, 0.9997, 0.0011], ["Si", 0.2999, 0.0643, 0.9973], ["Si", 0.1951, 0.4363, 0.9982], ["Si", 0.4984, 0.4998, 0.0014], ["Si", 0.4041, 0.7853, 0.003], ["Si", 0.6748, 0.9271, 0.9987], ["Si", 0.5948, 0.2142, 0.0022], ["Si", 0.9038, 0.2872, 0.0021], ["Si", 0.8117, 0.5735, 0.9935], ["Si", 0.0945, 0.7157, 0.0024], ["O", 0.9972, 0.8233, 0.5522], ["Zn", 0.517, 0.7295, 0.6287], ["O", 0.8923, 0.6464, 0.8189], ["O", 0.0468, 0.8567, 0.9768], ["O", 0.8138, 0.9684, 0.6822], ["O", 0.9776, 0.95, 0.7534], ["O", 0.3687, 0.6332, 0.8468], ["O", 0.0336, 0.3438, 0.4255], ["O", 0.2611, 0.8612, 0.5543], ["O", 0.9435, 0.3674, 0.5128], ["O", 0.6999, 0.1727, 0.6438], ["O", 0.5485, 0.3564, 0.9772], ["O", 0.9106, 0.4072, 0.7015], ["Si", 0.2356, 0.2494, 0.9243], ["O", 0.7348, 0.9926, 0.8285], ["Zn", 0.2402, 0.6307, 0.6447], ["O", 0.4487, 0.0286, 0.7051], ["O", 0.9496, 0.1445, 0.9776], ["Si", 0.276, 0.0067, 0.5313], ["O", 0.1282, 0.0555, 0.5134], ["O", 0.3264, 0.1856, 0.4469], ["Zn", 0.9838, 0.7625, 0.7779], ["O", 0.2327, 0.1191, 0.9549], ["O", 0.5826, 0.8497, 0.4258], ["Si", 0.6793, 0.2976, 0.6131], ["Si", 0.9944, 0.5521, 0.6945], ["Si", 0.5261, 0.4118, 0.5048], ["O", 0.8009, 0.6462, 0.9475], ["O", 0.8923, 0.3889, 0.8581], ["O", 0.5394, 0.2549, 0.8362], ["O", 0.2692, 0.3455, 0.6021], ["Si", 0.6315, 0.9298, 0.7944], ["Si", 0.1464, 0.7373, 0.5543], ["O", 0.0887, 0.2636, 0.742], ["Si", 0.4603, 0.1444, 0.8675], ["O", 0.8512, 0.95, 0.4243], ["O", 0.2333, 0.4951, 0.4459], ["Zn", 0.9967, 0.0032, 0.5799], ["O", 0.5535, 0.793, 0.8122], ["Si", 0.4533, 0.1349, 0.4759], ["O", 0.2659, 0.0205, 0.7645], ["Zn", 0.0913, 0.0972, 0.7769], ["O", 0.5249, 0.3155, 0.5974], ["Si", 0.7401, 0.023, 0.8776], ["O", 0.5679, 0.9459, 0.6378], ["O", 0.1606, 0.5172, 0.6875], ["O", 0.1189, 0.4987, 0.8267], ["Si", 0.2474, 0.1794, 0.6028], ["O", 0.3713, 0.2492, 0.8965], ["Zn", 0.8287, 0.7835, 0.5772], ["O", 0.3969, 0.2624, 0.7477], ["Si", 0.4069, 0.4303, 0.5893], ["O", 0.5091, 0.2466, 0.5077], ["O", 0.0303, 0.1638, 0.8277], ["Si", 0.2462, 0.5998, 0.8126], ["O", 0.6762, 0.5601, 0.4254], ["O", 0.36, 0.9207, 0.977], ["O", 0.3564, 0.0319, 0.8515], ["O", 0.1384, 0.5799, 0.9766], ["Si", 0.5357, 0.6574, 0.8423], ["O", 0.1804, 0.6526, 0.5114], ["O", 0.7763, 0.282, 0.5723], ["O", 0.392, 0.7198, 0.4557], ["Zn", 0.6976, 0.3682, 0.8453], ["Si", 0.4116, 0.9725, 0.6601], ["O", 0.4194, 0.5616, 0.619], ["Si", 0.2432, 0.6499, 0.4661], ["O", 0.0849, 0.1578, 0.5967], ["O", 0.4461, 0.642, 0.9776], ["O", 0.9345, 0.6453, 0.4235], ["O", 0.3141, 0.0918, 0.6406], ["Si", 0.8057, 0.5624, 0.6212], ["O", 0.5955, 0.5182, 0.8216], ["Zn", 0.05, 0.2211, 0.5175], ["O", 0.8917, 0.3979, 0.7819], ["Si", 0.9517, 0.496, 0.8195], ["O", 0.9319, 0.6047, 0.6496], ["O", 0.0906, 0.2647, 0.9013], ["O", 0.6367, 0.8319, 0.9594], ["O", 0.7043, 0.6948, 0.6133], ["Zn", 0.4598, 0.379, 0.7942], ["Si", 0.7259, 0.0097, 0.6419], ["O", 0.4833, 0.4464, 0.4569], ["O", 0.8582, 0.4212, 0.9754], ["O", 0.7186, 0.9062, 0.7528], ["Si", 0.7108, 0.7569, 0.9209], ["O", 0.809, 0.9686, 0.6], ["Si", 0.9281, 0.3073, 0.7408], ["O", 0.4224, 0.4736, 0.5399], ["O", 0.3305, 0.1221, 0.5628], ["O", 0.1217, 0.0465, 0.4249], ["O", 0.5699, 0.1111, 0.4419], ["O", 0.2555, 0.3728, 0.9565], ["Zn", 0.2888, 0.9077, 0.8146], ["O", 0.588, 0.0704, 0.8921], ["O", 0.3994, 0.9955, 0.4971], ["O", 0.7183, 0.4359, 0.6379], ["Si", 0.8181, 0.4086, 0.5416], ["O", 0.1852, 0.7502, 0.8008], ["O", 0.7692, 0.2581, 0.4251], ["Zn", 0.2367, 0.3946, 0.7324], ["O", 0.6446, 0.0783, 0.9773], ["O", 0.3558, 0.8164, 0.6543], ["Si", 0.9732, 0.2331, 0.8673], ["O", 0.8309, 0.1694, 0.7377], ["O", 0.7942, 0.8814, 0.899], ["Si", 0.8382, 0.0004, 0.7315], ["O", 0.6831, 0.4557, 0.5149], ["O", 0.6086, 0.6858, 0.8874], ["O", 0.5207, 0.0445, 0.7815], ["O", 0.8434, 0.1495, 0.8871], ["O", 0.9714, 0.6616, 0.7287], ["O", 0.8571, 0.5364, 0.573], ["Si", 0.4041, 0.0953, 0.7492], ["O", 0.1525, 0.6443, 0.5933], ["O", 0.3208, 0.5121, 0.7759], ["O", 0.1583, 0.7574, 0.4372]]}, "structure_after_r2scan": {"lattice_angstrom": [[8.708, 4.354, 0.0], [-4.354, 8.708, 0.0], [0.0, 0.0, 32.406]], "sites_fractional": [["Si", 0.9864, 0.9984, 0.3989], ["Si", 0.2651, 0.1043, 0.4079], ["Si", 0.1769, 0.4087, 0.4039], ["Si", 0.5327, 0.4971, 0.4116], ["Si", 0.4344, 0.7943, 0.4108], ["Si", 0.7119, 0.9024, 0.3986], ["Si", 0.6292, 0.1991, 0.4007], ["Si", 0.9007, 0.3015, 0.3982], ["Si", 0.8045, 0.6027, 0.3968], ["Si", 0.0738, 0.6999, 0.4003], ["C", 0.2468, 0.2561, 0.3724], ["C", 0.349, 0.9503, 0.3779], ["C", 0.4542, 0.6432, 0.3744], ["C", 0.5534, 0.3489, 0.3729], ["C", 0.6579, 0.0508, 0.3667], ["C", 0.753, 0.752, 0.3659], ["C", 0.8511, 0.4501, 0.3662], ["C", 0.9485, 0.1502, 0.3666], ["C", 0.0449, 0.8511, 0.3677], ["C", 0.1437, 0.5544, 0.3686], ["Si", 0.1009, 0.2013, 0.3354], ["Si", 0.2023, 0.8992, 0.3377], ["Si", 0.3021, 0.6002, 0.3379], ["Si", 0.4008, 0.301, 0.3381], ["Si", 0.499, 0.0012, 0.3378], ["Si", 0.5985, 0.6983, 0.3361], ["Si", 0.6987, 0.4, 0.3353], ["Si", 0.8017, 0.1003, 0.3333], ["Si", 0.8998, 0.8005, 0.3334], ["Si", 0.0, 0.5006, 0.334], ["C", 0.15, 0.05, 0.3023], ["C", 0.45, 0.15, 0.3023], ["C", 0.35, 0.45, 0.3023], ["C", 0.65, 0.55, 0.3023], ["C", 0.55, 0.85, 0.3023], ["C", 0.85, 0.95, 0.3023], ["C", 0.75, 0.25, 0.3023], ["C", 0.05, 0.35, 0.3023], ["C", 0.95, 0.65, 0.3023], ["C", 0.25, 0.75, 0.3023], ["Si", 0.0, 0.0, 0.2687], ["Si", 0.3, 0.1, 0.2687], ["Si", 0.2, 0.4, 0.2687], ["Si", 0.5, 0.5, 0.2687], ["Si", 0.4, 0.8, 0.2687], ["Si", 0.7, 0.9, 0.2687], ["Si", 0.6, 0.2, 0.2687], ["Si", 0.9, 0.3, 0.2687], ["Si", 0.8, 0.6, 0.2687], ["Si", 0.1, 0.7, 0.2687], ["C", 0.25, 0.25, 0.2351], ["C", 0.35, 0.95, 0.2351], ["C", 0.45, 0.65, 0.2351], ["C", 0.55, 0.35, 0.2351], ["C", 0.65, 0.05, 0.2351], ["C", 0.75, 0.75, 0.2351], ["C", 0.85, 0.45, 0.2351], ["C", 0.95, 0.15, 0.2351], ["C", 0.05, 0.85, 0.2351], ["C", 0.15, 0.55, 0.2351], ["Si", 0.1, 0.2, 0.2015], ["Si", 0.2, 0.9, 0.2015], ["Si", 0.3, 0.6, 0.2015], ["Si", 0.4, 0.3, 0.2015], ["Si", 0.5, 1.0, 0.2015], ["Si", 0.6, 0.7, 0.2015], ["Si", 0.7, 0.4, 0.2015], ["Si", 0.8, 0.1, 0.2015], ["Si", 0.9, 0.8, 0.2015], ["Si", 1.0, 0.5, 0.2015], ["C", 0.15, 0.05, 0.168], ["C", 0.45, 0.15, 0.168], ["C", 0.35, 0.45, 0.168], ["C", 0.65, 0.55, 0.168], ["C", 0.55, 0.85, 0.168], ["C", 0.85, 0.95, 0.168], ["C", 0.75, 0.25, 0.168], ["C", 0.05, 0.35, 0.168], ["C", 0.95, 0.65, 0.168], ["C", 0.25, 0.75, 0.168], ["Si", 0.0, 0.0, 0.1344], ["Si", 0.3, 0.1, 0.1344], ["Si", 0.2, 0.4, 0.1344], ["Si", 0.5, 0.5, 0.1344], ["Si", 0.4, 0.8, 0.1344], ["Si", 0.7, 0.9, 0.1344], ["Si", 0.6, 0.2, 0.1344], ["Si", 0.9, 0.3, 0.1344], ["Si", 0.8, 0.6, 0.1344], ["Si", 0.1, 0.7, 0.1344], ["C", 0.25, 0.25, 0.1008], ["C", 0.35, 0.95, 0.1008], ["C", 0.45, 0.65, 0.1008], ["C", 0.55, 0.35, 0.1008], ["C", 0.65, 0.05, 0.1008], ["C", 0.75, 0.75, 0.1008], ["C", 0.85, 0.45, 0.1008], ["C", 0.95, 0.15, 0.1008], ["C", 0.05, 0.85, 0.1008], ["C", 0.15, 0.55, 0.1008], ["Si", 0.1048, 0.1994, 0.0662], ["Si", 0.2003, 0.8987, 0.0682], ["Si", 0.2994, 0.6003, 0.0681], ["Si", 0.3952, 0.3002, 0.0664], ["Si", 0.4978, 0.0009, 0.0676], ["Si", 0.6046, 0.7004, 0.0665], ["Si", 0.7019, 0.4018, 0.0671], ["Si", 0.7984, 0.0985, 0.0673], ["Si", 0.8949, 0.7985, 0.066], ["Si", 0.0013, 0.4992, 0.0665], ["C", 0.1508, 0.0447, 0.034], ["C", 0.4422, 0.1497, 0.0323], ["C", 0.3485, 0.4536, 0.034], ["C", 0.6575, 0.5516, 0.0311], ["C", 0.5495, 0.851, 0.0352], ["C", 0.8419, 0.9476, 0.0314], ["C", 0.7506, 0.2502, 0.0354], ["C", 0.0587, 0.3494, 0.0315], ["C", 0.9461, 0.6485, 0.0327], ["C", 0.2494, 0.7493, 0.0355], ["Si", 0.9985, 0.9984, 0.0016], ["Si", 0.3023, 0.0648, 0.9987], ["Si", 0.1999, 0.4334, 0.9973], ["Si", 0.5005, 0.4998, 0.0019], ["Si", 0.4045, 0.7853, 0.0033], ["Si", 0.6774, 0.9254, 0.9986], ["Si", 0.5958, 0.2128, 0.0031], ["Si", 0.905, 0.286, 0.0026], ["Si", 0.8162, 0.5724, 0.9952], ["Si", 0.0959, 0.7131, 0.0028], ["O", 0.0585, 0.798, 0.5573], ["Zn", 0.585, 0.7001, 0.629], ["O", 0.949, 0.639, 0.8133], ["O", 0.0486, 0.8549, 0.9781], ["O", 0.8821, 0.9539, 0.6814], ["O", 0.0423, 0.9368, 0.7512], ["O", 0.4202, 0.623, 0.8442], ["O", 0.037, 0.3436, 0.4244], ["O", 0.3189, 0.8252, 0.5505], ["O", 0.9787, 0.3152, 0.5043], ["O", 0.7495, 0.1507, 0.6432], ["O", 0.5505, 0.3555, 0.9785], ["O", 0.9737, 0.3884, 0.6969], ["Si", 0.2668, 0.2474, 0.9243], ["O", 0.7918, 0.9716, 0.8301], ["Zn", 0.3075, 0.6205, 0.6456], ["O", 0.522, 0.9952, 0.709], ["O", 0.9505, 0.1431, 0.9783], ["Si", 0.3157, 0.9797, 0.5343], ["O", 0.161, 0.0343, 0.523], ["O", 0.3013, 0.1821, 0.4538], ["Zn", 0.0461, 0.7453, 0.7708], ["O", 0.2392, 0.1259, 0.9568], ["O", 0.5822, 0.8565, 0.4259], ["Si", 0.7356, 0.2705, 0.61], ["Si", 0.0535, 0.5342, 0.6884], ["Si", 0.5582, 0.3992, 0.5057], ["O", 0.819, 0.6492, 0.9502], ["O", 0.9396, 0.3818, 0.853], ["O", 0.5762, 0.2569, 0.8399], ["O", 0.3289, 0.316, 0.6042], ["Si", 0.6911, 0.9208, 0.7938], ["Si", 0.2004, 0.7064, 0.5553], ["O", 0.1511, 0.2488, 0.7397], ["Si", 0.5008, 0.138, 0.8692], ["O", 0.8495, 0.9507, 0.4246], ["O", 0.253, 0.4835, 0.4426], ["Zn", 0.055, 0.0015, 0.5781], ["O", 0.6029, 0.7859, 0.8091], ["Si", 0.4483, 0.1376, 0.476], ["O", 0.3309, 0.0109, 0.7649], ["Zn", 0.1543, 0.0855, 0.7752], ["O", 0.5825, 0.2951, 0.5947], ["Si", 0.7867, 0.0169, 0.8779], ["O", 0.6408, 0.9118, 0.641], ["O", 0.221, 0.5017, 0.6857], ["O", 0.172, 0.4888, 0.8239], ["Si", 0.3114, 0.149, 0.6087], ["O", 0.4136, 0.2313, 0.9024], ["Zn", 0.8873, 0.7727, 0.579], ["O", 0.4607, 0.2484, 0.7451], ["Si", 0.4613, 0.4095, 0.5919], ["O", 0.5143, 0.238, 0.5087], ["O", 0.0676, 0.1483, 0.8232], ["Si", 0.3002, 0.5879, 0.8093], ["O", 0.6781, 0.5645, 0.4257], ["O", 0.3609, 0.9214, 0.978], ["O", 0.3989, 0.0268, 0.8512], ["O", 0.1396, 0.5773, 0.9773], ["Si", 0.5862, 0.6515, 0.8398], ["O", 0.2087, 0.6208, 0.5114], ["O", 0.828, 0.2424, 0.5689], ["O", 0.402, 0.714, 0.455], ["Zn", 0.7419, 0.362, 0.8472], ["Si", 0.4862, 0.9472, 0.6627], ["O", 0.4838, 0.532, 0.6247], ["Si", 0.2585, 0.6353, 0.4652], ["O", 0.1544, 0.1094, 0.614], ["O", 0.4489, 0.6426, 0.9785], ["O", 0.9359, 0.646, 0.4238], ["O", 0.4067, 0.0797, 0.6447], ["Si", 0.871, 0.5296, 0.6133], ["O", 0.6508, 0.5125, 0.8207], ["Zn", 0.1059, 0.1862, 0.4911], ["O", 0.9549, 0.3907, 0.7766], ["Si", 0.0053, 0.4877, 0.8148], ["O", 0.9956, 0.5774, 0.642], ["O", 0.1363, 0.2599, 0.8947], ["O", 0.6489, 0.8322, 0.9581], ["O", 0.7652, 0.6607, 0.6071], ["Zn", 0.5129, 0.3674, 0.7929], ["Si", 0.791, 0.9916, 0.6418], ["O", 0.5017, 0.4398, 0.4593], ["O", 0.858, 0.4198, 0.9763], ["O", 0.7808, 0.8984, 0.7528], ["Si", 0.7386, 0.7607, 0.9221], ["O", 0.87, 0.9564, 0.5992], ["Si", 0.9911, 0.2939, 0.7372], ["O", 0.4734, 0.4689, 0.5438], ["O", 0.3808, 0.0819, 0.5674], ["O", 0.1157, 0.0479, 0.4275], ["O", 0.5408, 0.1271, 0.4359], ["O", 0.2675, 0.3775, 0.955], ["Zn", 0.3475, 0.8936, 0.8139], ["O", 0.6333, 0.0628, 0.891], ["O", 0.4177, 0.9884, 0.4944], ["O", 0.7854, 0.4075, 0.6334], ["Si", 0.8651, 0.3647, 0.5357], ["O", 0.2432, 0.7387, 0.7967], ["O", 0.7673, 0.2547, 0.4247], ["Zn", 0.2993, 0.3773, 0.7286], ["O", 0.6436, 0.0768, 0.9781], ["O", 0.423, 0.7949, 0.6552], ["Si", 0.0168, 0.2251, 0.8623], ["O", 0.8931, 0.1565, 0.7363], ["O", 0.8351, 0.8833, 0.9045], ["Si", 0.902, 0.9883, 0.7304], ["O", 0.7226, 0.4141, 0.5122], ["O", 0.6506, 0.6892, 0.8854], ["O", 0.5868, 0.0445, 0.7836], ["O", 0.8866, 0.1484, 0.8848], ["O", 0.0237, 0.6503, 0.7206], ["O", 0.9156, 0.4928, 0.5657], ["Si", 0.4707, 0.0816, 0.7491], ["O", 0.2282, 0.6106, 0.5929], ["O", 0.3764, 0.4979, 0.7735], ["O", 0.1645, 0.7437, 0.4392]]}, "definitions": "The barrier for holes is the channel's valence edge less the insulator's, and that for electrons is the insulator's conduction edge less the channel's. By our own rule, the glass's valence edge passes over one filled level for every 20 anions, which in oxides usually puts it 0.2 to 0.7 eV under the highest, and with nitrogen can put it further. Its conduction edge passes over up to as many empty levels that are spread over fewer than ten atoms.", "run_times": ["r²SCAN and HSE06 on the channel's crystal in our DFT code (8 atoms): 9 s on 16 vCPUs (AMD EPYC).", "melt, quench and vibrations of the glass with PET-MAD, 6 runs (119 atoms): 2,493 to 3,565 s each on 4 vCPUs (AMD EPYC).", "r²SCAN relaxation of the glass in our DFT code, 6 runs (119 atoms): 314 to 859 s each on 16 vCPUs (AMD EPYC).", "levels of the glass in our DFT code, once with HSE06 and twice with dielectric-dependent PBE0, 6 runs (119 atoms): 268 to 503 s each on 16 vCPUs (AMD EPYC, Intel Xeon).", "melt and quench of the insulator on the channel with PET-MAD, 10 runs (247 atoms): 660 to 1,842 s each on 16 vCPUs (AMD EPYC, Intel Xeon).", "r²SCAN relaxation of the stack in our DFT code, 10 runs (247 atoms): 121 to 263 s each on 16 vCPUs (AMD EPYC, Intel Xeon)."]}